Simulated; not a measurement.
{"formula": "BaBiO3", "space_group": "Fm-3m", "property": "band gap", "method": {"name": "HSE06, without phonons or spin–orbit coupling, but for the values that name the coupling", "program": "dft"}, "notes": ["HSE06's band edges were sought on its k-mesh, at points where the ground state's bands lie at or near their edges, and where its own levels pointed to a narrower gap. So a place that symmetry doesn't fix is usually taken from those bands, and is only rough.", "The change that spin–orbit coupling makes to the gap is from HSE06 made self-consistent with it.", "In our tests on 16 gaps under 4 eV, HSE06 with the coupling was 0.2 eV narrower than measured on average, and it can be 1 eV narrower in an ionic crystal.", "Coordinates of k are in the reciprocal axes of the conventional cell."], "caution": "The crystal's structure or ground state is in some doubt; see the notes after the results.", "values": {"band_gap_eV": 0.35, "gap_type": "indirect", "valence_top_at": "W", "conduction_bottom_at": "L", "least_direct_gap_eV": 1.69, "least_direct_gap_at": "near k = (0.76, 0.41, 0.29)", "band_gap_with_spin_orbit_eV": 0.26, "least_direct_gap_with_spin_orbit_eV": 1.63}, "structure": {"cell": {"a": 8.742}, "sites": [["Ba", "8c", 0.25, 0.25, 0.25], ["Bi", "4a", 0, 0, 0], ["Bi", "4b", 0.5, 0.5, 0.5], ["O", "24e", 0.2418, 0, 0]], "relaxed_in": "r²SCAN", "starting_structure": "a calculated one from the Materials Project"}, "ground_state": {"method": "r²SCAN", "program": "dft", "energy_above_hull_meV_per_atom": 21, "band_gap_eV": 0.0, "band_gap_with_spin_orbit_eV": 0.0, "magnetic_order": "none"}, "notes_on_the_results": {"notes": ["The remaining notes are on the crystal's structure and ground state.", "The crystal lies 21 meV per atom above another structure of this formula, a measured one (COD 2100570) in space group C2/m.", "The ground state's bands, in r²SCAN, touch or overlap only slightly, and that functional can close a real gap."], "on_the_method": {"known_error": "In our tests on 27 semiconductors to which it gave under 1 eV, HSE06 missed the measured gap by 0.2 eV on average."}}, "run_times": {"this_property": ["HSE06 single point with band energies (10 atoms, 5×5×5 k-mesh, bands at 4 k-points): 39 s on 16 vCPUs (AMD EPYC).", "HSE06+SOC single point with band energies, 2 runs (10 atoms, 5×5×5 k-mesh): 1.8 min (bands at 1 k-point) and 2.7 min (bands at 3 k-points) on 16 vCPUs (AMD EPYC).", "Together these used 82 vCPU-minutes."]}}